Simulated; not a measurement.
{"formula": "Cs4Au7Sn2", "space_group": "R-3m", "property": "Bader charges", "method": {"name": "r²SCAN, with Bader's analysis of the density", "program": "our DFT code", "known_error": "In our tests on over 100 crystals, our DFT code's and VASP's mean charges of an element differed by 0.01 e in the median, and by about 0.3 e at most, in perchlorates, where our DFT code's match a calculation with all the electrons."}, "notes": ["Sites are numbered by element in the order of the structure's list, and are given only where an element's atoms differ by 0.05 e or more.", "A Bader charge is not an oxidation state: in a salt it's usually smaller, and in an alloy it also counts how the atoms share the space.", "Our own script averages the atoms' charges, and gives any maximum of the density on a bond between two like atoms of a non-metal or metalloid to those atoms.", "Electrons between the atoms, as in an electride, count as an atom's unless the density has a maximum there.", "The values leave out spin–orbit coupling."], "values": {"mean_charges_e": {"Cs": 0.76, "Au": -0.53, "Sn": 0.32}, "charges_of_unlike_sites_e": {"Au1": -0.31, "Au2": -0.56}, "mean_basin_volumes_Å3": {"Cs": 35.8, "Au": 30.0, "Sn": 28.6}}, "structure": {"cell": {"a": 6.931, "c": 29.582}, "sites": [["Cs", "6c", 0, 0, 0.1865], ["Cs", "6c", 0, 0, 0.3149], ["Au", "3a", 0, 0, 0], ["Au", "18h", 0.1355, 0.8645, 0.0763], ["Sn", "6c", 0, 0, 0.4496]], "relaxed_in": "r²SCAN", "starting_structure": "a measured one from the Crystallography Open Database"}, "ground_state": {"method": "r²SCAN", "program": "our DFT code", "energy_above_hull_meV_per_atom": 0, "magnetic_order": "none"}, "run_times": {"this_property": ["Our DFT code, r²SCAN single point with Bader charges (13 atoms, 196 k-points): 36 s on 4 vCPUs (AMD EPYC)."]}}